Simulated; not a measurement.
{"formula": "NaCrF4", "space_group": "P2_1/c", "property": "magnetic ground state among collinear orders", "method": {"name": "r²SCAN+U (U = 1 eV on Cr)", "program": "dft", "known_error": "On oxides and halides with a U in our tests, it told rightly whether a magnet has a net moment or is an antiferromagnet in 158 of 184, missed measured ordered moments by 0.3 μB on average, and gave an order to 10 of 11 that really have none. Its competing phases and elements may have used one too. Put on one zero, their energies agreed within 0.13 meV per atom in nine of ten, but about one magnetic run in fifty ended in another state."}, "notes": ["The moments are spins alone, and a site's is that within a sphere whose radius is about 0.4 of its atom's shortest bond.", "In our tests on five chlorides and bromides, the gap in r²SCAN with a U was up to 1.5 eV too narrow. We have tested no fluoride, whose gap may be several eV too narrow."], "caution": "Some of these results are doubtful; see the notes after them.", "structure": {"cell": {"a": 7.785, "b": 5.287, "c": 7.363, "beta": 100.58}, "sites": [["Na", "4e", 0.1404, 0.219, 0.3863], ["Cr", "4e", 0.3316, 0.7408, 0.2011], ["F", "4e", 0.1269, 0.5491, 0.188], ["F", "4e", 0.1966, 0.0225, 0.1226], ["F", "4e", 0.333, 0.6362, 0.95], ["F", "4e", 0.4547, 0.0685, 0.7964]], "relaxed_in": "r²SCAN+U (U = 1 eV on Cr)", "starting_structure": "a measured one from the Crystallography Open Database"}, "values": {"magnetic_order": "antiferromagnetic", "kind_of_order_is_decided_in_this_method": true, "net_moment_μB_per_formula_unit": 0.0, "site_moments_μB": {"Cr": [2.35, -2.35]}, "list_of_orders": [{"order": "the ground state's order (spins opposed in all of the Cr–Cr pairs at 3.68 Å, all at 3.70 Å, none at 5.00 Å and all at 5.96 Å)", "energy_meV_per_magnetic_atom": -3.1}, {"order": "spins opposed in all of the Cr–Cr pairs at 3.68 Å, all at 3.70 Å, none at 5.00 Å and none at 5.96 Å", "energy_meV_per_magnetic_atom": -3.1}, {"order": "spins opposed in none of the Cr–Cr pairs at 3.68 Å, all at 3.70 Å, all at 5.00 Å and none at 5.96 Å", "energy_meV_per_magnetic_atom": -1.7}, {"order": "spins opposed in none of the Cr–Cr pairs at 3.68 Å, all at 3.70 Å, all at 5.00 Å and all at 5.96 Å", "energy_meV_per_magnetic_atom": -1.6}, {"order": "parallel spins", "energy_meV_per_magnetic_atom": 0}]}, "ground_state": {"method": "r²SCAN+U", "program": "dft", "energy_above_hull_meV_per_atom": 0}, "notes_on_the_results": {"notes": ["By their coarse meshes of k-points, the list's energies can be several meV off.", "Spins are opposed in all of the Cr–Cr pairs at 3.68 Å and in all at 3.70 Å. The spins form alternating (101) layers, 2.4 Å apart. The pairs that F bridges at over 140° are Cr–F–Cr at 3.68 Å (144°) and 3.70 Å (143°), all opposed.", "This is the lowest state found from 15 collinear starts. The list's distances and energies, per Cr, are from rougher runs with fewer k-points, on the structure relaxed from parallel spins. With the full k-points, and relaxed only where that promised a gain, this state lies 3.1 meV per Cr below parallel spins. Relaxing this order promised next to no gain, so its structure is the one to which the parallel start relaxed. In rougher runs, whose k-points may differ, another magnetic order has nearly the lowest one's energy, and a gap in r²SCAN+U that is about 0.4 eV narrower. The list leaves out further states, from −1.5 up."]}}